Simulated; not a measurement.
{"formula": "AuGe2SiP4", "space_group": "Fmm2", "property": "Bader charges", "method": {"name": "r²SCAN, with Bader's analysis of the density", "program": "our DFT code", "known_error": "In our tests on over 100 crystals, our DFT code's and VASP's mean charges of an element differed by 0.01 e in the median, and by about 0.3 e at most, in perchlorates, where our DFT code's match a calculation with all the electrons."}, "notes": ["A Bader charge is not an oxidation state: in a salt it's usually smaller, and in an alloy it also counts how the atoms share the space.", "Our own script averages the atoms' charges, and gives any maximum of the density on a bond between two like atoms of a non-metal or metalloid to those atoms.", "Electrons between the atoms, as in an electride, count as an atom's unless the density has a maximum there.", "The values leave out spin–orbit coupling."], "structure": {"cell": {"a": 7.658, "b": 8.197, "c": 10.26}, "sites": [["Au", "4a", 0, 0, 0], ["Ge", "8b", 0.25, 0.25, 0.2473], ["Si", "4a", 0, 0, 0.5044], ["P", "8c", 0, 0.2376, 0.3871], ["P", "8d", 0.239, 0, 0.632]], "relaxed_in": "r²SCAN", "starting_structure": "a calculated one from the Alexandria database"}, "values": {"mean_charges_e": {"Au": -0.19, "Ge": 0.69, "Si": 2.04, "P": -0.81}, "mean_basin_volumes_Å3": {"Au": 24.2, "Ge": 17.3, "Si": 9.3, "P": 23.2}}, "ground_state": {"method": "r²SCAN", "program": "our DFT code", "energy_above_hull_meV_per_atom": 97, "magnetic_order": "none"}, "run_times": {"this_property": ["Our DFT code, r²SCAN single point with Bader charges (8 atoms, 600 k-points): 20 s on 4 vCPUs (AMD EPYC)."]}}